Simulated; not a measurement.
{"formula": "YSc2Zn", "space_group": "Immm", "property": "plasma frequency and Fermi velocity", "method": {"name": "r²SCAN", "program": "The DFT code and BoltzTraP2 26.3.1", "known_error": "In our tests on 28 metals, its plasma frequencies missed the measured ones by 13% in the median and were mostly too high, most of all in the magnets Fe and FeSn, at 1.7 and 2.6 times the measured."}, "notes": ["BoltzTraP2 interpolated the bands from 408 irreducible k-points. The sums over the Fermi surface are at 300 K, without spin–orbit coupling. The plasma frequency is Drude's, unscreened. All electrons are taken to have one mean free path λ, which isn't calculated. Correlations that make electrons heavier are left out."], "structure": {"cell": {"a": 3.485, "b": 5.057, "c": 10.795}, "sites": [["Y", "2a", 0, 0, 0], ["Sc", "4j", 0.5, 0, 0.2874], ["Zn", "2c", 0.5, 0.5, 0]], "relaxed_in": "r²SCAN", "starting_structure": "a calculated one from the Alexandria database"}, "values": {"plasma_frequency_eV": 2.69, "rms_fermi_velocity_1e5_m_per_s": 2.54, "resistivity_times_mean_free_path_1e-16_ohm_m2": 18.4, "lowest_plasma_frequency_eV": 2.29, "highest_plasma_frequency_eV": 3.06, "resistivity_times_mean_free_path_along_best_axis_1e-16_ohm_m2": 15.9, "resistivity_times_mean_free_path_along_worst_axis_1e-16_ohm_m2": 22.0}, "ground_state": {"method": "r²SCAN", "program": "dft", "energy_above_hull_meV_per_atom": 48, "magnetic_order": "none"}, "notes_on_the_results": {"notes": ["The plasma frequency is 3.06 eV along a, 2.65 along b and 2.29 along c, with a root mean square of 2.69. On their own k-mesh, these sums have 1.02 states per eV and atom at the Fermi level.", "The resistivity times λ is 15.9 × 10⁻¹⁶ Ω m² along a, 18.3 along b and 22.0 along c, with a harmonic mean of 18.4."]}, "run_times": {"this_property": ["r²SCAN single point with band energies, 3 runs (4 atoms, 480 k-points): from 15 s (bands at 162 k-points) to 19 s (bands at 320 k-points) on 4 vCPUs (AMD EPYC), summing to 50 s.", "BoltzTraP2, band interpolation and Boltzmann transport, 2 runs (4 atoms, 5 bands): 4 s (162 irreducible k-points) and 4 s (408 irreducible k-points) on 4 vCPUs (AMD EPYC).", "Together these used 3.9 vCPU-minutes."]}}